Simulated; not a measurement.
{"formula": "K4La3PuTe8", "space_group": "R-3m", "property": "relaxed structure and formation energy", "method": {"name": "r²SCAN+rVV10", "program": "dft", "known_error": "On compounds of Pa to Cm in our tests, with or without rVV10, it missed over 50 measured formation enthalpies by 0.07 to 0.08 eV per atom and 147 volumes by 2.2% on average."}, "notes": ["A learned potential took the relaxation's first steps, and DFT finished it. No distortion of lower symmetry was looked for, except any that an order of spins or orbitals brings, so the crystal may be unstable against one.", "The values with spin–orbit coupling rest on a further run, with no atom moved and the spins started along c. All the others leave it out. With Pa to Cm we haven't tested the coupling's effect on the formation energy against measurement, and it can differ much between functionals and between programs.", "The hull is built from a list of measured and predicted phases of these elements, in the same method. Most of those were relaxed by a learned potential and then loosely by DFT, which in a few left the potential's cell as it was.", "In our tests the cohesive energies of Th to Cm missed by up to 1 eV per atom.", "The density takes Pu's mass number as 244.", "A label such as K1 counts that element's sites, in the structure's order.", "The formation energy is relative to bcc K, double hcp La, distorted δ-Pu (not its usual form, antiferromagnetic in r²SCAN+rVV10, unlike the real metal) and trigonal Te.", "Our list of phases has no other structure of this formula, so none was compared.", "A partly filled 5f shell has several states in r²SCAN, and a calculation can end in one that is up to 0.1 eV per atom above the lowest, with another gap and another ranking of the magnetic orders.", "The moments on plutonium are the spins alone, without the orbital moment, which opposes the spin and is usually as large or larger. The real moments on plutonium, and their order, may be quite different, or they may vanish. With five 5f electrons plutonium's real moment is about 1 μB at most, and with six it is zero, so a larger spin here doesn't mean a larger real moment.", "Plutonium has no stable isotope, so this crystal is radioactive.", "With moments on an open 5f shell, the gap in r²SCAN+rVV10 was typically one to two thirds of HSE06's in our tests, both without spin–orbit coupling, which may narrow them.", "r²SCAN+rVV10 can choose the wrong magnetic order, or give one to a crystal that really has none."], "caution": "Some of these results are doubtful; see the notes after them.", "values": {"formation_energy_eV_per_atom": -1.672, "energy_above_hull_meV_per_atom": 1, "cohesive_energy_eV_per_atom": 4.18, "band_gap_eV": 0.85, "density_g_per_cm3": 5.03, "volume_Å3_per_atom": 37.94, "magnetic_order": "ferromagnetic", "kind_of_order_is_decided_in_this_method": false, "net_moment_μB_per_formula_unit": 5.0, "formation_energy_with_spin_orbit_eV_per_atom": -1.661, "band_gap_with_spin_orbit_eV": 0.79, "dimensions_of_bonding": 3, "is_polar": false, "nearest_neighbours_Å": {"Pu–Te": 3.18, "La–Te": 3.23, "K–Te": 3.5}, "neighbours": {"K1": "6 Te at 3.56 Å [KTe₆ octahedron, angles 84 to 96°]", "K2": "6 Te (2 at 3.50 and 4 at 3.51 Å) [KTe₆ octahedron, angles 82 to 98°]", "La": "6 Te at 3.23 Å [LaTe₆ octahedron, angles 86 to 94°]", "Pu": "6 Te at 3.18 Å [PuTe₆ octahedron]", "Te1": "3 La at 3.23 Å and 3 K at 3.50 Å", "Te2": "1 Pu at 3.18 Å, 2 La at 3.23 Å and 3 K (2 at 3.51 and 1 at 3.56 Å)"}, "lowest_mixture_of_other_formulas": [{"formula": "KLaTe2", "space_group": "R-3m", "share_of_atoms": 0.75, "formation_energy_eV_per_atom": -1.745, "structure_is_from": "the Materials Project"}, {"formula": "KPuTe2", "space_group": "R-3m", "share_of_atoms": 0.25, "formation_energy_eV_per_atom": -1.457, "structure_is_from": "Alexandria"}], "energy_above_that_mixture_meV_per_atom": 1}, "structure": {"cell": {"a": 9.323, "c": 24.19}, "sites": [["K", "3a", 0, 0, 0], ["K", "9e", 0.5, 0, 0], ["La", "9d", 0.5, 0, 0.5], ["Pu", "3b", 0, 0, 0.5], ["Te", "6c", 0, 0, 0.2406], ["Te", "18h", 0.164, 0.836, 0.5727]], "relaxed_in": "r²SCAN+rVV10", "before_relaxation": {"source": "a calculated one from the Alexandria database", "space_group": "R-3m", "cell": {"a": 9.385, "c": 24.59}, "sites": [["K", "3a", 0, 0, 0], ["K", "9e", 0.5, 0, 0], ["La", "9d", 0.5, 0, 0.5], ["Pu", "3b", 0, 0, 0.5], ["Te", "6c", 0, 0, 0.2391], ["Te", "18h", 0.1637, 0.8363, 0.571]]}}, "notes_on_the_results": {"notes": ["Opposed spins lay about as low or lower in the rougher runs, and that order may not have been relaxed in the structure by which parallel spins then gained, so the kind of order isn't decided.", "Through its 6 Te, La shares edges with 4 La and 2 Pu. Through its 6 Te, Pu shares edges with 6 La. That count leaves out K.", "Whether the band gap is direct is left open, since the calculated cell is nearly 4 copies of a smaller one, whose bands it folds together."]}, "run_times": {"relaxation_and_ground_state": ["The learned potential PET-OMat, first guess at the structure, which DFT may not use (16 atoms): 9 s on 4 vCPUs (Intel Xeon).", "r²SCAN+rVV10 single point, 2 runs (16 atoms, spin-polarised): 96 s (25 k-points, light settings) and 2.6 min (16 k-points) on 4 vCPUs (Intel Xeon).", "r²SCAN+rVV10 single point, 17 runs (spin-polarised): from 39 s (16 atoms, 25 k-points, light settings) to 5.8 min (32 atoms, 32 k-points) on 16 vCPUs (Intel Xeon), summing to 41 min.", "r²SCAN+rVV10 relaxation, 6 runs (spin-polarised): from 5.4 min (16 atoms, 7×7×7 k-mesh, 2 steps) to 17 min (32 atoms, 32 k-points, 2 steps) on 16 vCPUs (Intel Xeon), summing to 63 min.", "r²SCAN+rVV10 single point with band energies, 3 runs (16 atoms, spin-polarised): from 97 s (3×3×3 k-mesh, bands at 14 k-points) to 3.3 min (72 k-points, bands at 77 k-points) on 16 vCPUs (Intel Xeon), summing to 7.5 min.", "r²SCAN+rVV10+SOC single point with band energies (16 atoms, 3×3×3 k-mesh, bands at 14 k-points): 16 min on 16 vCPUs (Intel Xeon).", "Together these used 34 vCPU-hours."]}}